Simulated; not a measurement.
{"formula": "CoRhPt2", "space_group": "Cmmm", "property": "a calculation that gave no result", "of": {"calculation": "small strains"}, "method": {"name": "small strains, for the crystal as relaxed in r²SCAN", "program": "The DFT code for the ground state"}, "notes": ["The remaining notes are on the crystal's structure and ground state.", "r²SCAN puts the magnetic metals Cr, Fe and Co too low in energy beside many of their compounds, so one that has been made can seem unstable, most of all where that element is among its competing phases.", "r²SCAN can give a metal moments that are too large, or that the real one lacks, and can choose the wrong order."], "structure": {"cell": {"a": 5.388, "b": 7.7, "c": 2.705}, "sites": [["Co", "2a", 0, 0, 0], ["Rh", "2b", 0.5, 0, 0], ["Pt", "4f", 0.25, 0.25, 0.5]], "relaxed_in": "r²SCAN", "starting_structure": "a calculated one from the Alexandria database"}, "ground_state": {"method": "r²SCAN", "program": "dft", "energy_above_hull_meV_per_atom": 8, "magnetic_order": "ferromagnetic"}, "notes_on_the_results": {"notes": ["A strained cell's electrons did not reach self-consistency."]}, "run_times": {"this_calculation": ["r²SCAN relaxation in a fixed cell for the elastic constants, 4 runs (4 atoms, 6,912 k-points, spin-polarised, 1 step): 36 to 60 s each on 16 vCPUs (AMD EPYC), summing to 3.4 min.", "r²SCAN relaxation in a fixed cell for the elastic constants, 4 runs (4 atoms, 6,912 k-points, spin-polarised, 1 step): 1.7 to 4.2 min each on 16 vCPUs (AMD EPYC), summing to 13 min.", "r²SCAN relaxation in a fixed cell for the elastic constants, with its SCF unconverged, 4 runs (4 atoms, 6,912 k-points, spin-polarised): 5.7 to 14 min each on 16 vCPUs (AMD EPYC), summing to 40 min.", "Together these used 15 vCPU-hours."]}}